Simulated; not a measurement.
{"material": "amorphous Ge₀.₇Er₀.₃O₁.₈₅ on GaN", "family": "amorphous insulators on GaN and silicon carbide", "design": {"channel": "GaN", "host": "Ge", "guest": "Er", "share": 0.3, "nitrogen": 0}, "what": "band alignment of amorphous Ge₀.₇Er₀.₃O₁.₈₅ on GaN(0001)", "method": "The line-up is the mean of 10 stacks in r²SCAN, and the insulator's edges are the median of 6 vibrating cells in dielectric-dependent PBE0. All were quenched with the learned potential PET-MAD. The channel's edges are HSE06's, with spin–orbit coupling. The code is our DFT code, but for the channel's lattice and spin–orbit shift and the permittivity, which are VASP's. The interfaces are abrupt, with no interlayer. A stack has a gap if r²SCAN gives it over 0.3 eV at its one k-point. The others are averaged in, and the barriers are unsound if they are the majority. The optical permittivity is from r²SCAN in VASP.", "check_against_measurements": {"summary": "Barriers for holes were compared with 18 photoemission values from three groups, mostly of simple oxides on GaN. A change of insulator within one group's values was 0.63 eV off, against 1.03 eV for predicting no change, but among the metal oxides alone it was hardly better than predicting no change. Barriers for electrons failed the same check (1.6 eV off, no better than no change), and oxynitrides, the interface's own dipole and the other properties are unchecked.", "properties": {"barrier for holes": {"bar": "missed, with an error in a change of 0.63 eV, where 0.5 was allowed and predicting no change gives 1.03", "least_change_taken_as_resolved": "0.65 eV"}}, "failed": {"barrier for electrons": "an error in a change of 1.63 eV, against a bar of 0.50 and 1.60 for predicting no change"}}, "known_limit": "Against 12 measured cases on GaN and SiC, ten of this method's conduction edges were within about 0.8 eV, as often high as low. MgO's was about 3 eV too low, and that of an oxide of Al and Ti 1.5 eV too high. So a change in the barrier for electrons between insulators was no better than predicting none. Where our DFT code holds a lanthanide's 4f shell in the core, it uses pslibrary's PAW files with an added f projector. That projector was set by agreement with VASP, so a repeat in VASP isn't wholly independent.", "caveats": ["The learned potential treated Er as Y. DFT has Er with its 4f shell in the core, so the edges leave out any 4f levels.", "By our own rule, a cell is partly crystallised if its cations' strongest Bragg peak is over half a perfect crystal's. Glassy ones have 0.15 to 0.4 of it, and some lie between.", "The hybrid's gaps of these glasses can miss those of real films by about 2 eV either way. Silica's is 9.9 eV against a measured 8.9 (Afanas'ev and Stesmans, 2000), and MgO's barriers on GaN are 2.3 eV for holes and 0.1 for electrons, against a measured 1.2 and 2.8 (Supardan and colleagues, 2019)."], "percent_of_stacks_with_a_gap": 100.0, "channel_gap_ev": 3.154, "values": {"electron_barrier_ev": 1.11, "hole_barrier_ev": 1.617, "insulator_gap_ev": 5.88, "density_g_cm3": 5.213, "optical_permittivity": 3.009}, "standard_errors_of_sampling": {"electron_barrier_ev": 0.101, "hole_barrier_ev": 0.123, "insulator_gap_ev": 0.124, "density_g_cm3": 0.118, "optical_permittivity": 0.064}, "partly_crystallised_but_counted_with_the_rest": {"stacks": "0 of 10", "cells_of_the_glass": "0 of 6"}, "definitions": "The barrier for holes is the channel's valence edge less the insulator's, and that for electrons is the insulator's conduction edge less the channel's. By our own rule, the glass's valence edge passes over one filled level for every 20 anions, which in oxides usually puts it 0.2 to 0.7 eV under the highest, and with nitrogen can put it further. Its conduction edge passes over up to as many empty levels that are spread over fewer than ten atoms.", "run_times": ["r²SCAN and HSE06 on the channel's crystal in our DFT code (4 atoms): 11 s on 16 vCPUs (Intel Xeon).", "melt, quench and vibrations of the glass with PET-MAD, 6 runs (114 atoms): 1,905 to 2,795 s each on 4 vCPUs (AMD EPYC).", "r²SCAN relaxation of the glass in our DFT code, 6 runs (114 atoms): 158 to 923 s each on 16 vCPUs (AMD EPYC, Intel Xeon).", "levels of the glass in our DFT code, once with HSE06 and twice with dielectric-dependent PBE0, 6 runs (114 atoms): 340 to 651 s each on 16 vCPUs (AMD EPYC, Intel Xeon).", "melt and quench of the insulator on the channel with PET-MAD, 10 runs (291 atoms): 856 to 1,694 s each on 16 vCPUs (AMD EPYC, Intel Xeon).", "r²SCAN relaxation of the stack in our DFT code, 10 runs (381 atoms): 420 to 1,597 s each on 16 vCPUs (AMD EPYC, Intel Xeon)."]}